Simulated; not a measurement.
{"fragment": "Mo(NH2)(CO)3", "formula": "MoC3H2NO3", "face": "β-Mo₂N(001)", "about": "Part of a network of reactions for the thermal atomic layer deposition of Mo2N on itself. The slab was cut from the crystal at rev-vdW-DF2's lattice (a = 4.244, c = 7.987 Å), and is 10.3 Å thick, with its lowest 67% of atoms held and Mo and N outermost. In rev-vdW-DF2 it had the lowest surface energy of 12 endings with the film's own formula, of 8 low-index faces that aren't polar, each in its smallest cell. In rev-vdW-DF2's tests of this slab with Cl, CO and an adatom, a finer k-mesh than the energies' moved an energy of adsorption by up to 0.03 eV (1.3%), a wider cell (where the site was the same) by 0.01 eV (0.4%), and more held layers by 0.01 eV (0.6%), where the percentages are of those energies' mean size. In rev-vdW-DF2 3.5% of the bulk crystal's phonon modes are imaginary, down to 125i cm⁻¹, so it may distort, though this slab didn't. By that functional's static energies this ending would take up more N wherever the film is stable, so a lone fragment here binds to a face that would probably be partly covered. Vibrations are taken on a rigid slab, so by the reduced mass the stretch of a bond to one of its N, other than H's, can be a quarter or more too low. The film is taken to be this form of the crystal, though it may grow in another, or be amorphous.", "method": "Plane-wave PAW DFT. rev-vdW-DF2 made the structures and vibrations, from starts that learned potentials proposed, and r²SCAN+rVV10, optB88-vdW and RPBE are single points on those structures. optB88-vdW is close kin to rev-vdW-DF2, so their agreement shows little, and RPBE has no dispersion, so it binds large fragments too weakly. A star marks what is adsorbed. Each fragment is alone in its cell on a clean face, where a film that grows is crowded and rough. Energies are electronic, with no zero-point energy unless they say so. The slab is Mo72N36, with its lowest 72 atoms held, in a cell of 1.08 nm² by 27.5 Å, with a dipole correction. Its k-mesh is 2×2 shifted for structures and 3×3 shifted for energies, which are extrapolated from a Gaussian smearing of 0.2 eV. Each energy had a search for lower electronic states. rev-vdW-DF2's also tested for a magnet, and the other methods have spin only where it found one. Free molecules and solids were relaxed in rev-vdW-DF2 too, in cells and meshes of their own, and each method has one cutoff for them and the slab. Atoms count as bonded within 1.22 times the sum of their covalent radii plus 0.1 Å, and hollows of different stacking aren't told apart. Wavenumbers are with the slab held still, so by the reduced mass the stretch of a bond to one of its atoms is too low, by up to about half where that atom is much the lighter.", "search": "The learned potential PET-MAD relaxed 112 starts, which were made by docking it at random sites. It then tried 96 changes to the lowest. Another learned potential relaxed 144 more starts. DFT relaxed 5 of the proposed structures.", "known_errors": ["Against 9 binding energies of H, O and small molecules on Ru, Rh and Ir, derived from measurements, the mean absolute error was 0.33 eV (29% of the mean size) in rev-vdW-DF2, 0.49 (43%) in r²SCAN+rVV10, 0.33 (29%) in optB88-vdW and 0.29 (25%) in RPBE. In rev-vdW-DF2, all of them were too strong. RPBE's error is mostly that of NH₃ and two alkanes, which it binds too weakly or not at all. In rev-vdW-DF2, 7 differences between them of over 0.2 eV (0.61 on average) were 25% off, and 100% had the right sign. So rev-vdW-DF2 missed our pass mark (0.2 eV and 25%, with differences under 50% off and 85% right in sign). Trends between faces are barely tested. No measured case had a halogen, a precursor or a large ligand, or was on Mo or a compound.", "In all 26 whole reactions that were checked against tabulated enthalpies (of metal halides, carbonyls and RuO₄), all four methods put the way from the gaseous precursor to the film too far uphill, by a mean 1.6 to 1.9 eV a molecule (47% to 57% of the mean size). Their spread doesn't show this error, and how it's shared among the steps is unknown.", "A random 75 early fragments were searched again, about three times as hard and from another seed. In rev-vdW-DF2 that found a state over 0.1 eV lower (3% of a mean formation energy) in 6 of them, by at most 0.8 eV. The larger ones among them had had about 50 to 65 starts on PET-MAD, where later ones have 112."], "first_starts_that_became_something_else_on_PET-MAD": {"Mo(NH2)(CO)2* + CO*": 7, "Mo(CO)3* + NH2*": 1}, "formation_energy_eV": {"reaction": "Mo(solid) + 3 CH4(g) + 3 H2O(g) + NH3(g) → Mo(NH2)(CO)3* + 9.5 H2(g)", "rev-vdW-DF2": 2.63, "r²SCAN+rVV10": 3.13, "optB88-vdW": 2.32, "RPBE": 4.94, "range": "2.62 eV, 80% of their mean size (0.81 eV without RPBE)", "signs": "agree"}, "in_rev-vdW-DF2": {"bonded": "Mo to 4 Mo and 1 N; C to 2 Mo (×2); O to 2 Mo (×2); N to 1 Mo", "bonds_to_the_slab_Å": {"Mo1–N(s)": [2.26], "Mo1–Mo(s)": [2.67, 3.02, 3.03, 3.39], "C2–Mo(s)": [2.17, 2.2], "O3–Mo(s)": [2.22, 2.26], "C6–Mo(s)": [2.17, 2.21], "O7–Mo(s)": [2.21, 2.27], "N8–Mo(s)": [2.19]}, "own_bonds_Å": {"Mo1–C2": 2.08, "C2–O3": 1.36, "Mo1–C4": 1.98, "C4–O5": 1.16, "Mo1–C6": 2.08, "C6–O7": 1.36, "Mo1–N8": 2.23}, "bader_charge_e": -2.07, "bader_charges_e": {"Mo1": 1.37, "C2": -0.19, "O3": -1.08, "C4": 0.72, "O5": -1.1, "C6": -0.19, "O7": -1.08, "N8": -1.21}, "work_function_eV": {"clean": 4.15, "with_it": 4.78}, "d_band_centre_of_the_bonded_atoms_when_clean_eV": -0.3, "largest_move_of_a_slab_atom_Å": 0.38, "wavenumbers_cm-1": "34 50 104 131 133 184 246 258 304 326 374 384 394 406 408 425 426 446 458 476 507 530 730 787 1009 1014 1497 1915 3341 3408", "poses_and_their_eV_above_it_on_the_structures_mesh": [["Mo to 4 Mo and 1 N; C to 2 Mo (×2); O to 2 Mo (×2); N to 1 Mo", 0.0], ["Mo to 4 Mo and 1 N; C to 2 Mo (×2); O to 2 Mo (×2); N to 1 Mo", 0.02], ["Mo to 4 Mo and 1 N; C to 2 Mo; O to 2 Mo; C to 1 Mo; O to 1 Mo; N to 1 Mo", 0.13], ["Mo to 3 Mo and 1 N; C to 1 Mo; O to 1 Mo; C to 2 Mo; O to 2 Mo; N to 1 Mo", 0.25]], "structure_Å": "Mo1 0.00 0.00 1.81; C2 -1.93 0.35 1.13; O3 -3.28 0.34 1.32; C4 -0.53 -0.54 3.64; O5 -0.88 -0.90 4.69; C6 0.36 -1.94 1.13; O7 0.36 -3.28 1.31; N8 1.54 1.60 1.94; H9 2.36 1.28 2.47; H10 1.19 2.42 2.44; Mo(s) 1.76 -1.18 -0.34; Mo(s) -1.20 1.76 -0.35; N(s) 0.41 0.41 -0.37; Mo(s) 1.93 1.94 -0.19; Mo(s) -1.20 -1.20 -0.25; Mo(s) -4.09 -1.04 -0.28; Mo(s) -4.05 1.73 -0.23; Mo(s) -1.07 -4.08 -0.27; Mo(s) 1.76 -4.03 -0.23"}, "run_times": ["a search for a fragment's poses with the learned potential PET-MAD (118 atoms): 2,553 s on 16 vCPUs (Intel Xeon).", "relaxations with a learned potential, and not DFT (118 atoms): 31 s on one shared H100.", "rev-vdW-DF2 relaxation of a slab, 6 runs (108 to 118 atoms): 56 to 1,234 s each on 16 vCPUs (AMD EPYC, Intel Xeon).", "rev-vdW-DF2 single point on a slab, with a search for lower electronic states, 3 runs (108 to 118 atoms): 31 to 1,507 s each on 16 vCPUs (AMD EPYC, Intel Xeon).", "r²SCAN+rVV10 single point on a slab, with a search for lower electronic states, 2 runs (108 to 118 atoms): 227 to 327 s each on 16 vCPUs (AMD EPYC, Intel Xeon).", "optB88-vdW single point on a slab, with a search for lower electronic states, 2 runs (108 to 118 atoms): 95 to 134 s each on 16 vCPUs (Intel Xeon).", "RPBE single point on a slab, with a search for lower electronic states, 2 runs (108 to 118 atoms): 69 to 122 s each on 16 vCPUs (AMD EPYC, Intel Xeon).", "rev-vdW-DF2 force constants of an adsorbate by finite differences in the DFT code, 2 runs (118 atoms): 708 to 1,108 s each on 16 vCPUs (AMD EPYC, Intel Xeon)."]}